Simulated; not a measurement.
{"formula": "Ba5Sb3F", "space_group": "I4/mcm", "property": "barrier to an ion's migration", "of": {"ion": "F", "charge": -1, "mechanism": "vacancy", "path": "the easiest that leads in all three directions"}, "method": {"name": "r²SCAN+rVV10 in a supercell, on paths from nudged elastic bands in the learned potential PET-MAD", "program": "The DFT code, with UPET 0.3.1 and ASE 3.30 for the paths", "known_error": "For halide vacancies in seven simple salts in our tests, plain r²SCAN missed measured barriers by about 0.15 eV on average, and made the fluorides' too low; the highest of those barriers is about 1.0 eV."}, "notes": ["The barrier is the least energy, above the lowest form of one isolated vacancy, at which the hops that were found join into one network in three directions. The energy to make the vacancy, its binding to other defects, and zero-point motion are left out.", "The supercell has 72 atoms and repeats every 13.3 Å, with the crystal's lattice held. The vacancy is made by removing F⁻, against a uniform background charge, so no polaron goes with it.", "The potential's own figures come from structures that the learned potential PET-MAD relaxed and DFT didn't. The potential was trained on r²SCAN, and has no notion of charge.", "The search follows a limited number of forms and hops, and can miss a lower path.", "Fixed settings of the search for hops, unless a run says otherwise: BFGS relaxes the defect's forms to 0.015 eV/Å or for 150 steps, whichever comes first. Each hop is first relaxed halfway along, in up to 5 of the roomiest ways past the atoms in between. Only hops that may bear on a barrier, and a few more, get a band, by one of those ways. Another way gets one only if its middle lies below that band's top, so a lower way can be missed. A band starts with 5 to 9 images between its ends, and has springs of 1 eV/Å² and the improved tangent. FIRE moves it to 0.3 eV/Å or for 25 steps, and then, with its top image climbing and looser limits for the others, to 0.04 eV/Å or for 80 steps. A band that passes a resting place is split there. A top image that hasn't settled is then moved on its own, by BFGS. A hop is given up if its ends relax to other places, if over 0.12 eV/Å is left on its top image, or if an atom jumps over 2.2 Å between images. In a larger cell BFGS relaxes each form and saddle to 0.01 eV/Å or for 110 steps, with a saddle kept from moving along its unstable mode, or along its band if none is found. It counts as lost there if its fastest atom's distance to one of its 4 nearest neighbours changes by over 0.3 Å. Any band still running 120 minutes into the search is stopped, and so is any relaxation at 180 minutes.", "Fixed settings of the denser bands in PET-MAD: up to 12 hops that still have no saddle, and may decide the easiest path or the barrier that was asked for, get such bands from two starts, and keep the lower. Those have 7 to 35 images between their ends, whatever number the run has set, and springs of 5 eV/Å². FIRE moves them whole for up to 250 steps, and only then do their top images climb, by BFGS. They are given up 220 minutes into the search, and in this potential the search's other two limits on time are 180 minutes longer than usual.", "Fixed settings of DFT's correction of a hop: it takes up to 10 quasi-Newton steps, which start from the potential's force constants and move no atom over 0.2 Å. They end once the next is predicted to change the energy by under 0.02 eV, or 0.06 after the last that is allowed, and that change is added. A saddle whose first forces reach 0.15 eV/Å (rms) is also tested by a step off it, if any step is left.", "The values leave out spin–orbit coupling.", "The remaining notes are on the crystal's structure and ground state.", "Without spin–orbit coupling, a narrow gap in r²SCAN+rVV10 of a compound of Sb, Te, Hg or Tl can be too wide as well as too narrow.", "With spin–orbit coupling a gap in r²SCAN+rVV10 is usually too narrow, so it needn't be nearer the real one than the gap without."], "caution": "Some of these results are doubtful; see the notes after them.", "structure": {"cell": {"a": 9.401, "c": 15.391}, "sites": [["Ba", "4c", 0, 0, 0], ["Ba", "16l", 0.1532, 0.6532, 0.1426], ["Sb", "4a", 0, 0, 0.25], ["Sb", "8h", 0.3488, 0.8488, 0], ["F", "4b", 0, 0.5, 0.25]], "relaxed_in": "r²SCAN+rVV10", "starting_structure": "a guess, made by putting other elements into another crystal's structure, and relaxing or resizing it with learned potentials"}, "values": {"barrier_in_all_three_directions_eV": 2.87, "hops_calculated_in_DFT": [{"between": "two F sites", "length_Å": 10.17, "direction": "along ⟨111⟩", "saddle_above_the_lowest_form_eV": 2.87}, {"between": "two F sites", "length_Å": 7.7, "direction": "along c", "saddle_above_the_lowest_form_eV": 2.88}], "neighbours_of_the_moving_ion": {"at_the_limiting_saddle": "2 Ba at 2.35 to 2.47 Å and 1 Sb at 3.00 Å", "nearest_other_atom_there": "Ba at 3.11 Å", "nearest_Ba_there_had_they_not_moved": "1.81 to 2.72 Å", "nearest_Ba_when_it_is_on_its_lattice_site": "4 at 2.62 Å"}, "by_the_learned_potential_alone": {"barrier_in_all_three_directions_without_size_correction_eV": 3.03, "energies_along_the_limiting_hop_without_size_correction_eV": [0.0, 0.45, 2.28, 3.03, 2.49, 2.51, 3.0, 2.21, 1.48, 2.04, 1.07, 0.33, 0.0], "limiting_hop_bows_by_Å": 4.1}}, "ground_state": {"method": "r²SCAN+rVV10", "program": "dft", "energy_above_hull_meV_per_atom": 0, "magnetic_order": "none"}, "notes_on_the_results": {"notes": ["In PET-MAD the perfect supercell is slightly unstable: relaxed from small random shifts, its atoms end up to 0.17 Å from their sites, and its energy falls by 0.8 meV per atom, or 0.06 eV in all. The hops are those of the distorted supercell, with one of each kind standing for the rest.", "The search tries no hop longer than 10.8 Å, and the 2.87 eV hop is nearly that long, so it may have missed a lower path. As the potential relaxes it, the path of the 2.87 eV hop bows 4.1 Å, so there may be other ways between its ends, which weren't followed.", "The barrier isn't corrected for the strain between the defect and its periodic copies, which is often worth 0.1 eV. The potential's correction, from a cell of 288 atoms (24.3 Å), wasn't applied, since not every form and saddle could be followed into that cell.", "In the potential, and before any correction for the cell's size, the limiting hop has a resting place on the way, 1.55 eV below the saddle.", "On the potential's vacancy and saddle, r²SCAN+rVV10 found forces of 0.05 eV/Å (rms). Relaxing them in r²SCAN+rVV10 moved atoms by up to 0.13 Å. That took 1 step for the vacancy and 1 step for the saddle.", "Of 4 candidate hops, the potential has a finished band for each. With no correction for the cell's size, it has the limiting hop's top at 3.03 eV. The lowest hops that this calculation left to the potential are one of 6.65 Å along ⟨110⟩, with its top at 2.03 eV; one of 9.40 Å along a, at 2.29 eV by a path that bows 3.3 Å.", "The easiest path, which crosses the crystal in the ab plane, takes 2.11 eV with a size correction, by a calculation that rests partly on structures which only the potential relaxed.", "The potential's own barrier is rough, as any over 3 eV is, since a potential learns few cells that are so squeezed.", "In the supercell the potential has 2.03 eV for the saddle that limits its own easiest path, and on the same structures, with no atom moved, a second potential, PET-OMat, has 1.73 eV."]}, "run_times": {"this_property": ["The learned potential PET-MAD, relaxations and nudged elastic bands for a vacancy's hops, then single points of the smaller cell in PET-OMat (71 atoms, at least 4 paths, minima and saddles relaxed again with 287 atoms): 28 min on 16 vCPUs (AMD EPYC).", "The learned potential PET-MAD, finite-difference Hessian to precondition DFT's steps, 3 runs (71 atoms): 36 to 44 s each on 4 vCPUs, summing to 2.0 min.", "r²SCAN+rVV10 single point, 6 runs (71 atoms, 2 k-points, charged cell): 17 to 21 s each on 16 vCPUs (AMD EPYC), summing to 1.9 min.", "Together these used 8.2 vCPU-hours."]}}